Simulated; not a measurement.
{"formula": "C26H24N6O8", "space_group": "P-1", "property": "orbital make-up of the electronic states", "method": {"name": "r²SCAN+rVV10, with Löwdin's projections of the states", "program": "our DFT code", "known_error": "In our tests on 61 crystals, our DFT code and VASP agreed within 0.05 eV on a centre and 1 point on a share nine times in ten, but another choice of orbitals often changes a share by 10 to 60% of itself, and typically moves a centre by 0.1 eV, or by 0.3 for an early metal's d and 0.7 for a metal's p."}, "notes": ["Our DFT code projects the states on free atoms' orbitals, made orthogonal by Löwdin's method, and our own script averages over energy, so counts and shares are approximate.", "A shell's centre is the mean energy of the middle 80% of its filled states, over all its element's atoms, and its marks are the means around their 10% and 90% points. Its count includes its share of the bonds, so a formally empty shell has one too.", "Energies are from the valence-band top, and states are counted down to −12 eV. A shell may have gaps between its marks, so its centre is a mean and needn't be a level. Weight in a distant band can pull a mark far out, and the centre too.", "The shares of the highest filled and the lowest empty state are means over any states that are degenerate with them. Those within 0.3 eV can differ, since a flatter band nearby can outweigh that state.", "The rest of the states lies in shells that aren't named, such as most elements' outer s, or in no orbital, as between the atoms.", "The remaining notes are on the crystal's structure and ground state.", "In a crystal of molecules, the gap in r²SCAN+rVV10 was typically 35 to 45% narrower than by G₀W₀ in our tests."], "caution": "Some of these results are doubtful; see the notes after them.", "structure": {"cell": {"a": 6.486, "b": 7.034, "c": 13.416, "alpha": 82.06, "beta": 87.32, "gamma": 66}, "sites": [["C", "2i", 0.0469, 0.149, 0.0726], ["C", "2i", 0.2171, 0.532, 0.2503], ["C", "2i", 0.2212, 0.1879, 0.3384], ["C", "2i", 0.2174, 0.0561, 0.4252], ["C", "2i", 0.2402, 0.3767, 0.3436], ["C", "2i", 0.2356, 0.1096, 0.5192], ["C", "2i", 0.2374, 0.8063, 0.8137], ["C", "2i", 0.2645, 0.4287, 0.4372], ["C", "2i", 0.262, 0.2949, 0.5229], ["C", "2i", 0.2778, 0.0715, 0.0341], ["C", "2i", 0.3307, 0.6541, 0.9103], ["C", "2i", 0.3247, 0.1465, 0.9376], ["C", "2i", 0.4548, 0.9251, 0.0962], ["H", "2i", 0.0932, 0.9152, 0.1972], ["H", "2i", 0.1316, 0.6134, 0.0431], ["H", "2i", 0.2046, 0.1483, 0.265], ["H", "2i", 0.2003, 0.9112, 0.4188], ["H", "2i", 0.1905, 0.2594, 0.8879], ["H", "2i", 0.2338, 0.0098, 0.5879], ["H", "2i", 0.228, 0.7237, 0.7519], ["H", "2i", 0.2806, 0.5734, 0.4429], ["H", "2i", 0.3339, 0.8995, 0.7897], ["H", "2i", 0.4171, 0.4926, 0.895], ["H", "2i", 0.4467, 0.6937, 0.9509], ["H", "2i", 0.423, 0.8644, 0.1713], ["O", "2i", 0.1815, 0.4835, 0.168], ["O", "2i", 0.2306, 0.7004, 0.2643], ["O", "2i", 0.2839, 0.237, 0.6966], ["O", "2i", 0.2961, 0.5248, 0.6213], ["N", "2i", 0.0089, 0.9383, 0.8431], ["N", "2i", 0.1255, 0.6832, 0.9694], ["N", "2i", 0.2828, 0.3562, 0.6203]], "relaxed_in": "r²SCAN+rVV10", "starting_structure": "a measured one from the Crystallography Open Database"}, "values": {"filled_shells": {"C 2p": {"electrons_per_atom": 2.7, "centre_eV": -4.88, "lower_mark_eV": -9.4, "upper_mark_eV": -1.1}, "H 1s": {"electrons_per_atom": 0.7, "centre_eV": -5.91, "lower_mark_eV": -10.3, "upper_mark_eV": -2.8}, "O 2p": {"electrons_per_atom": 4.5, "centre_eV": -2.83, "lower_mark_eV": -7.8, "upper_mark_eV": -0.3}, "N 2p": {"electrons_per_atom": 3.1, "centre_eV": -5.89, "lower_mark_eV": -10.3, "upper_mark_eV": -0.4}}, "shares_within_0.3_eV_of_the_valence_band_top_percent": {"O 2p": 58, "N 2p": 28, "C 2p": 6, "H 1s": 6, "the rest": 2}, "shares_within_0.3_eV_of_the_conduction_band_bottom_percent": {"O 2p": 40, "C 2p": 32, "N 2p": 25, "the rest": 3}, "shares_of_the_highest_filled_state_percent": {"N 2p": 56, "O 2p": 24, "H 1s": 11, "C 2p": 7, "the rest": 1}, "shares_of_the_lowest_empty_state_percent": {"O 2p": 37, "C 2p": 37, "N 2p": 23, "the rest": 3}}, "ground_state": {"method": "r²SCAN+rVV10", "program": "our DFT code", "energy_above_hull_meV_per_atom": 292, "magnetic_order": "none"}, "notes_on_the_results": {"notes": ["What a shell has below the lowest energy that is counted, as in the 2s bands of N, O and F, is left out, so its count can be short. That limit may run through a band here, so the marks and centres of H 1s and N 2p may depend on it.", "The remaining notes are on the crystal's structure and ground state.", "Its volume ends 8% smaller and its cell's a ends 7% shorter than in the measured structure from which it began. The calculation leaves out thermal and zero-point expansion."]}, "run_times": {"this_property": ["Our DFT code, r²SCAN+rVV10 single point with density of states (64 atoms, 60 k-points, 450-point k-mesh for the density of states): 5.0 min on 16 vCPUs (Intel Xeon)."]}}